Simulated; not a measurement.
{"formula": "Mg4Pt2InSi", "space_group": "P-6m2", "property": "electric field gradients and quadrupole couplings", "method": {"name": "r²SCAN", "program": "dft", "known_error": "These runs use's own PAW data, which differ from the ground state's."}, "notes": ["The gradients are for atoms at rest. Vzz is the tensor's principal value of largest size. A coupling is the size of eQVzz/h, for the isotope's tabulated quadrupole moment Q (Stone, IAEA, INDC(NDS)-0833, 2021). A site's number counts its element's sites in the structure's order.", "Spin–orbit coupling is left out, which can move the gradients at and beside Pt and In. In our tests it moved some heavy elements' by next to nothing, and Bi's in Bi₂Se₃ by over half."], "caution": "Some of these results are doubtful; see the notes after them.", "structure": {"cell": {"a": 4.455, "c": 8.518}, "sites": [["Mg", "2g", 0, 0, 0.3321], ["Mg", "2h", "1/3", "2/3", 0.1704], ["Pt", "1a", 0, 0, 0], ["Pt", "1d", "1/3", "2/3", 0.5], ["In", "1e", "2/3", "1/3", 0], ["Si", "1f", "2/3", "1/3", 0.5]], "relaxed_in": "r²SCAN", "starting_structure": "a calculated one from the Open Quantum Materials Database"}, "values": {"sites": {"Mg1": {"Vzz_1e21_V_per_m2": -0.84, "asymmetry": 0.0, "isotope": "25Mg", "quadrupole_coupling_size_MHz": 4.03, "highest_NQR_line_MHz": 1.21}, "Mg2": {"Vzz_1e21_V_per_m2": -0.39, "asymmetry": 0.0, "isotope": "25Mg", "quadrupole_coupling_size_MHz": 1.88, "highest_NQR_line_MHz": 0.563}, "Pt1": {"Vzz_1e21_V_per_m2": -2.17, "asymmetry": 0.0, "Vzz_axis": "along c (towards a neighbouring Mg)"}, "Pt2": {"Vzz_1e21_V_per_m2": 6.41, "asymmetry": 0.0, "Vzz_axis": "along c (towards a neighbouring Mg)"}, "In": {"Vzz_1e21_V_per_m2": 30.0, "asymmetry": 0.0, "isotope": "115In", "quadrupole_coupling_size_MHz": 560, "highest_NQR_line_MHz": 93.3}, "Si": {"Vzz_1e21_V_per_m2": 4.46, "asymmetry": 0.0}}}, "ground_state": {"method": "r²SCAN", "program": "dft", "energy_above_hull_meV_per_atom": 49, "magnetic_order": "none"}, "notes_on_the_results": {"notes": ["At Pt1, a coarser mesh of k-points changes the gradient by 15%.", "At Pt2, a coarser mesh of k-points changes the gradient by 21%.", "By Löwdin's projections in the DFT code, Pt1's d orbitals hold 9.28 electrons, and dxy + dx²−y² − (dxz + dyz)/2 − dz² is −0.05, with z along the axis of Vzz; Pt2's d orbitals hold 9.22 electrons, and dxy + dx²−y² − (dxz + dyz)/2 − dz² is −0.07, with z along the axis of Vzz. These counts move charge from anions to cations, so they compare only between sites with like neighbours, and to about 0.03 electron. A positive imbalance makes Vzz more positive, but uneven p orbitals, which aren't counted, often outweigh it.", "The gradient at Pt1 and Pt2 is what is left of large parts that cancel.", "At Mg1, Mg2, In and Si, a coarser mesh of k-points may change the gradient by up to a quarter, or by 0.04 × 10²¹ V/m² where it is small.", "We haven't compared a gradient at Pt1 and Pt2 with measurement, so the known error doesn't cover it."]}, "run_times": {"this_property": ["r²SCAN single point with electric field gradients (8 atoms, 3,240 k-points): 91 s on 4 vCPUs (Intel Xeon).", "r²SCAN single point with electric field gradients on a coarser k-mesh as a check (8 atoms, 1,568 k-points): 62 s on 4 vCPUs (Intel Xeon).", "r²SCAN single point (8 atoms, 726 k-points): 18 s on 4 vCPUs (AMD EPYC).", "Together these used 11 vCPU-minutes."]}}